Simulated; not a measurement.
{"formula": "Ba4SbPO", "space_group": "I4mm", "property": "band gap under pressure", "method": {"name": "r²SCAN+rVV10, from cells of slightly less and more volume with the shape and atoms relaxed, at 0 K", "program": "dft", "known_error": "In our tests of r²SCAN on nine mostly stiff crystals without moments, the gap's dE/d ln V was on average 1.0 eV from the measured one and its dE/dP 7 meV per GPa, though a soft crystal's error per GPa can be many times that."}, "notes": ["The slopes leave out spin–orbit coupling, which can change them.", "The remaining notes are on the crystal's structure and ground state.", "Without spin–orbit coupling, a narrow gap in r²SCAN+rVV10 of a compound of Sb, Te, Hg or Tl can be too wide as well as too narrow.", "With spin–orbit coupling a gap in r²SCAN+rVV10 is usually too narrow, so it needn't be nearer the real one than the gap without."], "values": {"gap_slope_with_pressure_meV_per_GPa": -42.4, "gap_slope_with_log_volume_eV": 1.7, "least_direct_gap_slope_with_log_volume_eV": 1.7, "hydrostatic_bulk_modulus_GPa": 39.9}, "structure": {"cell": {"a": 5.131, "c": 18.069}, "sites": [["Ba", "2a", 0, 0, 0], ["Ba", "2a", 0, 0, 0.3591], ["Ba", "4b", 0, 0.5, 0.1623], ["Sb", "2a", 0, 0, 0.8057], ["P", "2a", 0, 0, 0.536], ["O", "2a", 0, 0, 0.1414]], "relaxed_in": "r²SCAN+rVV10", "starting_structure": "a calculated one from the Alexandria database"}, "ground_state": {"method": "r²SCAN+rVV10", "program": "dft", "energy_above_hull_meV_per_atom": 2, "band_gap_eV": 0.91, "band_gap_with_spin_orbit_eV": 0.79, "magnetic_order": "none"}, "notes_on_the_results": {"notes": ["With 2% less and more volume (steps of 0.02 in ln V), and the shape and atoms relaxed, the pressure changes by +0.83 and −0.76 GPa, which is a bulk modulus of 39.9 GPa. Each 1% of volume changes a by 0.33% and c by 0.35%.", "The r²SCAN+rVV10 gap changes by −35 meV when squeezed and by +33 meV when stretched, so dE/d ln V is 1.70 eV and dE/dP is −42.4 meV per GPa.", "The gap stays direct, so the least direct gap has nearly the same slope."]}, "run_times": {"this_property": ["r²SCAN+rVV10 relaxation in a fixed cell, 5 runs (7 atoms, 200 k-points): from 10 s (3 steps) to 17 s (5 steps) on 16 vCPUs (AMD EPYC), summing to 68 s.", "r²SCAN+rVV10 single point with band energies, 3 runs (7 atoms, 100 k-points, bands at 17 k-points): 18 s each on 4 vCPUs (AMD EPYC), summing to 54 s.", "Together these used 22 vCPU-minutes."]}}